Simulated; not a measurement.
{"guest": "C", "face": "TiSi(210)", "about": "C in place of Ti, from the face inwards. That bears on whether it gathers at the face of a growing film of TiSi, or is buried in it. The face was cut from the crystal with a = 6.52, b = 3.63, c = 4.99 Å, with Si and Ti outermost.", "method": "Plane-wave PAW DFT in VASP 6.6.1, with its usual datasets at 450 eV. rev-vdW-DF2 made the structures, from the proposals of the learned potential PET-MAD. RPBE, BEEF-vdW and r²SCAN+rVV10 are single points on those, with all lengths scaled to each one's own lattice. The face is an ideal one, in a small cell with no other defect, and energies are electronic unless they say otherwise. The slab is Ti40Si40, 10.6 Å thick with its lowest 24 atoms held, in a cell of 0.97 nm² by 24 Å. Its k-mesh is 2×2 shifted for structures and 3×4 shifted for energies, which are extrapolated from a Gaussian smearing of 0.2 eV, and have a dipole correction. The slab's runs have no spin, and each state was tested for a magnet from one start in rev-vdW-DF2. Against rev-vdW-DF2's, lengths are +1.0% in RPBE, +0.1% in BEEF-vdW, -0.2% in r²SCAN+rVV10. The guest is counted from CH4 less 2 H2, in the gas, and the atom that it replaces from solid Ti, which needn't be in equilibrium with this compound.", "search": "One Ti atom was replaced in each of 4 of its planes. At each site, PET-MAD relaxed 32 starts up to 1.5 Å off the site, and DFT the lowest one or two that stayed within 2.4 Å of it and left the other atoms on theirs. Any structure in which whole planes of the film had slid was set aside, even if lower, since these values are for the unfaulted film. The guest may be lower between the atoms, on top of the face, or where a neighbour has filled the site, none of which is sought here, and nor is any barrier.", "known_errors": ["Our check against measurements, mostly quoted ones, had only lone atoms in pure metals, with no halogen and only two on a lattice site. It added the interstitials' zero-point energies. For the deepest H's energy against the enthalpy of solution in the bulk, in 14 cases (H), rev-vdW-DF2 was off by a mean 0.11 eV (24% of their mean size), and by 21% in the changes between them, which met our mark. The first figure is 42% in RPBE, 52% in BEEF-vdW and 23% in r²SCAN+rVV10. For the face's state against the deepest, beside the enthalpy of segregation, in 15 cases (C, S, Si and H), rev-vdW-DF2 was off by a mean 0.29 eV (23% of their mean size), and by 56% in the changes between them, which missed our mark. The first figure is 25% in RPBE, 25% in BEEF-vdW and 30% in r²SCAN+rVV10. Those on a lattice site were off by 0.70 eV (50%) and 0.75 eV (79%), against measurements that we had marked beforehand as weak.", "In random samples, the differences between a case's states and tops moved by a mean 0.01 eV (1% of their mean size) and at most 0.10 eV, in 174 cases, with two more k-points each way in rev-vdW-DF2. Lone atoms' formation energies then moved by a mean 0.01 eV (1% of their mean size) and at most 0.14 eV, in 171 cases. The Bader charges' grid wasn't tested.", "Our DFT code, a second code with its own datasets, differed on the energies between states and tops by a mean 0.02 eV (1% of their mean size) and at most 0.14 eV, in 122 cases, and in r²SCAN+rVV10 by a mean 0.02 eV (1% of their mean size) and at most 0.15 eV, in 122 cases. It didn't repeat the formation energies.", "On lattice sites, a larger slab moved those differences in rev-vdW-DF2 by a mean 0.11 eV (13% of their mean size) and at most 0.53 eV, in 18 cases, and the formation energies by a mean 0.09 eV (5% of their mean size) and at most 0.59 eV, in 20 cases.", "Between the atoms, a larger slab moved those differences in rev-vdW-DF2 by a mean 0.08 eV (4% of their mean size) and at most 0.37 eV, in 9 cases, and the formation energies by a mean 0.05 eV (4% of their mean size) and at most 0.20 eV, in 9 cases.", "With three times the starts, on the same potential, 1 of 119 states and 1 of 15 tops were new or over 0.05 eV lower."], "sites": [{"site_under_the_outermost_atoms_Å": 0.4, "the_guest_lies": "beside or over the vacancy, rather than in it", "formation_energy_eV": {"rev-vdW-DF2": 4.18, "RPBE": 4.68, "BEEF-vdW": 4.42, "r²SCAN+rVV10": 4.72, "range": "0.54 eV, 12% of their mean size", "signs": "agree"}, "energy_over_that_at_5.1_Å_eV": {"rev-vdW-DF2": -1.29, "RPBE": -1.22, "BEEF-vdW": -1.33, "r²SCAN+rVV10": -1.33, "range": "0.11 eV, 9% of their mean size", "signs": "agree"}, "in_rev-vdW-DF2": {"move_off_the_site_Å": 1.61, "height_over_the_clean_face's_outermost_atoms_Å": -1.52, "nearest_neighbours_Å": {"Si": [1.92, 1.92], "Ti": [2.08, 2.19, 2.19]}, "bader_charge_e": -2.01, "largest_move_of_a_film_atom_Å": 0.21, "it_and_its_neighbours_Å": "C 0.00 0.00 -1.52; Si -0.06 -1.72 -2.37; Si 1.28 0.10 -0.09; Ti 1.60 0.41 -2.79; Ti -1.59 0.17 -3.02; Ti -0.28 2.09 -0.92"}}, {"site_under_the_outermost_atoms_Å": 0.8, "the_guest_lies": "beside or over the vacancy, rather than in it", "formation_energy_eV": {"rev-vdW-DF2": 4.91, "RPBE": 5.37, "BEEF-vdW": 5.12, "r²SCAN+rVV10": 5.47, "range": "0.56 eV, 11% of their mean size", "signs": "agree"}, "energy_over_that_at_5.1_Å_eV": {"rev-vdW-DF2": -0.56, "RPBE": -0.52, "BEEF-vdW": -0.63, "r²SCAN+rVV10": -0.58, "range": "0.11 eV, 19% of their mean size", "signs": "agree"}, "in_rev-vdW-DF2": {"move_off_the_site_Å": 1.63, "height_over_the_clean_face's_outermost_atoms_Å": -1.73, "nearest_neighbours_Å": {"Si": [1.92, 1.94], "Ti": [2.06, 2.12]}, "bader_charge_e": -1.98, "largest_move_of_a_film_atom_Å": 0.22, "it_and_its_neighbours_Å": "C 0.00 0.00 -1.73; Si -0.93 -0.90 -3.14; Si 1.37 -0.92 -0.71; Ti 0.78 1.51 -0.56; Ti 1.36 0.46 -3.29"}}, {"site_under_the_outermost_atoms_Å": 3.1, "the_guest_lies": "beside or over the vacancy, rather than in it", "formation_energy_eV": {"rev-vdW-DF2": 5.17, "RPBE": 5.57, "BEEF-vdW": 5.43, "r²SCAN+rVV10": 5.67, "range": "0.50 eV, 9% of their mean size", "signs": "agree"}, "energy_over_that_at_5.1_Å_eV": {"rev-vdW-DF2": -0.3, "RPBE": -0.33, "BEEF-vdW": -0.32, "r²SCAN+rVV10": -0.38, "range": "0.08 eV, 24% of their mean size", "signs": "agree"}, "in_rev-vdW-DF2": {"move_off_the_site_Å": 1.73, "height_over_the_clean_face's_outermost_atoms_Å": -1.9, "nearest_neighbours_Å": {"Si": [1.92, 2.02], "Ti": [2.04, 2.06]}, "bader_charge_e": -1.91, "largest_move_of_a_film_atom_Å": 0.29, "it_and_its_neighbours_Å": "C 0.00 0.00 -1.90; Si -0.99 -0.82 -3.32; Si 1.33 -0.86 -0.65; Ti -1.39 -0.90 -0.70; Ti 0.68 1.51 -0.66"}}, {"site_under_the_outermost_atoms_Å": 5.1, "the_guest_lies": "beside or over the vacancy, rather than in it", "formation_energy_eV": {"rev-vdW-DF2": 5.46, "RPBE": 5.9, "BEEF-vdW": 5.75, "r²SCAN+rVV10": 6.05, "range": "0.59 eV, 10% of their mean size", "signs": "agree"}, "in_rev-vdW-DF2": {"move_off_the_site_Å": 1.47, "height_over_the_clean_face's_outermost_atoms_Å": -6.23, "nearest_neighbours_Å": {"Si": [2.0, 2.01, 2.03], "Ti": [2.2, 2.24, 2.29]}, "bader_charge_e": -2.1, "largest_move_of_a_film_atom_Å": 0.57, "it_and_its_neighbours_Å": "C 0.00 0.00 -6.23; Si -0.28 1.87 -5.59; Si -0.36 -1.47 -4.90; Si 1.78 -0.37 -7.14; Ti -0.46 -1.71 -7.53; Ti -2.16 0.16 -5.67; Ti 0.15 1.39 -8.04"}}], "doubts": ["Some of these results are doubtful; see the notes after them."], "notes_on_the_results": {"doubts": ["The state at 0.8 Å may be a magnet, as its test with spin gave no usable energy.", "The state at 0.8 Å isn't the lowest that was found. A structure with the guest over 2.4 Å from the site lies 0.51 eV lower, in rev-vdW-DF2 on the structures' mesh, and such structures weren't sought for themselves."]}, "run_times": ["rev-vdW-DF2 single points on a crystal at several volumes in VASP, 2 runs (2 to 8 atoms): 539 to 549 s each on 16 vCPUs (AMD EPYC, Intel Xeon).", "RPBE single points on a crystal at several volumes in VASP, 2 runs (2 to 8 atoms): 63 to 211 s each on 16 vCPUs (AMD EPYC, Intel Xeon).", "BEEF-vdW single points on a crystal at several volumes in VASP, 2 runs (2 to 8 atoms): 542 to 566 s each on 16 vCPUs (AMD EPYC, Intel Xeon).", "r²SCAN+rVV10 single points on a crystal at several volumes in VASP, 2 runs (2 to 8 atoms): 160 to 863 s each on 16 vCPUs (AMD EPYC).", "a search with the learned potential PET-MAD, 5 runs (80 atoms): 62 to 83 s each on 16 vCPUs (AMD EPYC, Intel Xeon).", "rev-vdW-DF2 relaxation of a slab in VASP, with the learned potential PET-MAD choosing the steps, 11 runs (80 atoms): 752 to 1,669 s each on 16 vCPUs (AMD EPYC, Intel Xeon).", "rev-vdW-DF2 single point on a slab in VASP, with Bader's charges by critic2, 9 runs (80 atoms): 952 to 4,116 s each on 16 vCPUs (AMD EPYC, Intel Xeon).", "RPBE, BEEF-vdW and r²SCAN+rVV10 single points on a slab in VASP, 5 runs (80 atoms): 5,998 to 7,588 s each on 16 vCPUs (AMD EPYC, Intel Xeon).", "rev-vdW-DF2 test for spin in VASP, 5 runs (80 atoms): 1,394 to 9,573 s each on 16 vCPUs (AMD EPYC, Intel Xeon).", "rev-vdW-DF2 relaxation of a molecule, and its single points in four functionals, in VASP, 2 runs (2 to 5 atoms): 132 to 153 s each on 16 vCPUs (AMD EPYC)."]}